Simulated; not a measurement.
{"formula": "AlSiP3", "space_group": "Pnma", "property": "doping limits", "method": {"name": "r²SCAN supercells of the charged native defects, at one k-point, corrected for their size, and set against HSE06's band edges", "program": "VASP 6.6.1, with our DFT code for the band edges and the permittivity, and pydefect 0.10.1 for the correction", "known_error": "Where two crystals' limits differed by 0.75 eV or more, the one with the lower value had reached the higher measured carrier density in 26 of 26 p-type pairs, mostly against three oxides, and 36 of 47 n-type ones, and in wide gaps the limits can be too hopeful by 0.7 eV or more."}, "notes": ["The limits are from vacancies of Al, Si and P; interstitial Al, Si and P; the antisites Al on Si, Al on P, Si on Al, Si on P, P on Al and P on Si. Net charges are in brackets, with any spin. The elements' usual charges are no guide here, so each is taken with its electrons paired at growing charges of both signs, up to one that is too great for it, and beyond 4 only as far as its ions' full charges lead. Unpaired electrons are tried where one of those states has a level for them. A listed state needn't be the defect's stable one anywhere in the gap, and at a high charge may include carriers that the host traps beside it. A defect that rebuilds its bonds in a way that wasn't calculated may cost less, which would make a limit too hopeful. The supercell has 80 atoms, and its images lie 11.8 Å apart. There, at one mean-value k-point, away from Γ, VASP relaxed 159 defect structures with PBEsol, and then, with r²SCAN, each defect's best at each charge that it held. A relaxation stops, often at its first step in the second functional, once it is predicted to gain under 4 meV more in the first or 8 meV in the second, and that gain is counted. One that runs out of steps may have up to 50 meV left. The size correction (after Kumagai and Oba) uses a static permittivity of 15 to 22 by axis.", "A limit is the Fermi level at which the first of these native defects costs nothing, and says nothing of whether a dopant dissolves or is shallow."], "values": {"host_band_gap_eV": 0.87, "p_type_limit_above_valence_band_eV": -0.15, "n_type_limit_below_conduction_band_eV": -0.34, "growth_for_these_limits": "the best for each doping", "are_only_lower_bounds": true}, "structure": {"cell": {"a": 5.886, "b": 9.886, "c": 6.114}, "sites": [["Al", "4a", 0, 0, 0], ["Si", "4c", 0.0001, 0.25, 0.4378], ["P", "4c", 0.1136, 0.25, 0.0878], ["P", "8d", 0.1101, 0.0588, 0.6068]], "relaxed_in": "r²SCAN", "starting_structure": "a measured one from the Crystallography Open Database"}, "ground_state": {"method": "r²SCAN", "program": "our DFT code", "energy_above_hull_meV_per_atom": 12, "magnetic_order": "none"}, "notes_on_the_results": {"notes": ["Aligned by the mean electrostatic potential, HSE06's valence-band top lies 0.26 eV below r²SCAN's, and its conduction-band bottom 0.08 eV above r²SCAN's, whose gap is 0.53 eV with the supercell's settings. The chemical potentials are bounded by the crystal's competing phases, calculated in our DFT code with r²SCAN at 0 K. Any lower form of its own formula is ignored. These energies put the crystal 12 meV per atom above its competing phases of other formulas, which is within the functional's error, so it is taken as level with them, which narrows the chemical potentials' range or fixes them.", "p-type limit: −0.15 eV, counted from the valence-band top into the gap, and so inside the band. Only with the Fermi level there would Si on Al (+) and P on Si (+) cost nothing. By HSE06's edges that is too near the edge to tell whether p-type doping is hindered. This is with chemical potentials, counted from the elements at 0 K, of −1.47 eV for Al, −0.44 eV for Si and −0.02 eV for P, in equilibrium with solid AlP from the Materials Project and solid SiP₂ from the Materials Project.", "In that growth, with the Fermi level at the valence-band top, the formation energies, in the order in which the donors would pin it, are 0.15 eV for Si on Al (+), 0.15 eV for P on Si (+), 1.57 eV for interstitial P (2+, spin 1/2), 2.65 eV for interstitial P (3+), 3.88 eV for interstitial Si (4+), 2.36 eV for interstitial Si (2+), 3.55 eV for interstitial Al (3+), 1.31 eV for P on Al (+, spin 1/2), 3.00 eV for interstitial Al (2+, spin 1/2), 1.90 eV for the P vacancy (+), 2.00 eV for interstitial P (+), 4.35 eV for Al on P (2+), 2.46 eV for Si on P (+), 2.83 eV for interstitial Al (+) and 3.11 eV for interstitial Si (+, spin 1/2). Where a defect costs more at a greater charge, by these energies it never takes that charge with the Fermi level in the gap. Si on Al (+) has 6 P at 2.41 to 2.57 Å, where Al had 6 P at 2.46 to 2.62 Å.", "n-type limit: −0.34 eV, counted from the conduction-band bottom into the gap, and so inside the band. Only with the Fermi level there would Al on Si (−) cost nothing. This is with chemical potentials, counted from the elements at 0 K, of −1.38 eV for Al, −0.25 eV for Si and −0.11 eV for P, in equilibrium with solid AlP from the Materials Project, solid SiP₂ from the Materials Project and solid SiP from the Materials Project.", "In that growth, with the Fermi level at the conduction-band bottom, the formation energies, in the order in which the acceptors would pin it, are 0.34 eV for Al on Si (−), 1.54 eV for the Al vacancy (3−), 2.92 eV for the Si vacancy (4−), 1.83 eV for the Al vacancy (2−, spin 1/2), 3.01 eV for Al on Si (3−), 3.05 eV for the Si vacancy (3−, spin 1/2), 1.18 eV for Si on Al (−), 1.22 eV for Si on P (−), 4.20 eV for the P vacancy (3−), 4.80 eV for interstitial P (3−), 3.66 eV for the Si vacancy (2−), 3.90 eV for Al on P (2−), 1.95 eV for P on Si (−), 4.28 eV for interstitial Si (2−), 4.29 eV for interstitial P (2−, spin 1/2), 2.38 eV for the P vacancy (−), 2.40 eV for the Al vacancy (−), 2.95 eV for interstitial P (−), 3.43 eV for Al on P (−, spin 1/2), 3.95 eV for the Si vacancy (−, spin 1/2) and 4.05 eV for interstitial Si (−, spin 1/2). Where a defect costs more at a greater charge, by these energies it never takes that charge with the Fermi level in the gap. Al on Si (−) has 4 P at 2.32 to 2.36 Å, where Si had 4 P at 2.24 to 2.28 Å.", "The Al vacancy (+), the Si vacancy (2+), the Si vacancy (+), the P vacancy (3+), the P vacancy (2+), interstitial Si (3+), Al on Si (+), Al on P (4+), Al on P (+), Al on P (3+), Si on Al (3+), Si on Al (2+), Si on P (3+), Si on P (2+), P on Al (2+), P on Si (3+) and P on Si (2+) are left out, since each doesn't hold that charge here, and takes electrons from the valence band or from distant atoms. Interstitial Al (−), interstitial Si (4−), interstitial Si (3−), Al on Si (2−), Al on P (4−), Al on P (3−), Si on Al (3−), Si on Al (2−), Si on P (3−), Si on P (2−), P on Al (2−), P on Al (−), P on Si (3−) and P on Si (2−) are left out, since each doesn't hold that charge here, and gives electrons to the conduction band or to distant atoms. The P vacancy (2−) is left out, since it gave no energy, so a limit may in truth lie deeper in the gap. Whether a defect holds a charge was tested only in PBEsol or r²SCAN, so a state that is left out might be held with the Fermi level between r²SCAN's band edge and HSE06's. Both limits lie beyond r²SCAN's own band edges, so such a state could pin the Fermi level sooner. A hole or an electron in a wide orbital that is made of a band's own states is taken to move with that band's edge from r²SCAN to HSE06. The formation energies above include that change, which is 0.53 eV for interstitial Al (3+), 0.26 eV for interstitial Al (2+, spin 1/2), 0.08 eV for interstitial Si (+, spin 1/2), 0.53 eV for Al on P (2+), 0.53 eV for Si on P (+), 0.26 eV for P on Al (+, spin 1/2), 0.53 eV for the Al vacancy (−), 0.26 eV for the Al vacancy (2−, spin 1/2), 0.53 eV for the Si vacancy (2−), 0.53 eV for the Si vacancy (−, spin 1/2), 0.26 eV for the Si vacancy (3−, spin 1/2), 0.16 eV for Al on Si (3−), 0.16 eV for Al on P (2−), 0.16 eV for Si on Al (−) and 0.16 eV for P on Si (−).", "The remaining notes are on the crystal's structure and ground state.", "At its size, the gap in r²SCAN is typically 20 to 40% too narrow, by our tests, and can be under half the real one."]}, "run_times": {"this_property": ["Our DFT code, r²SCAN single point (20 atoms, 36 k-points): 7 s on 4 vCPUs (AMD EPYC).", "Our DFT code, HSE06 single point with band energies (20 atoms, 75 k-points, bands at 6 k-points): 4.6 min on 16 vCPUs (AMD EPYC).", "Our DFT code, r²SCAN single point with band energies (20 atoms, 75 k-points, bands at 4 k-points): 11 s on 4 vCPUs (AMD EPYC).", "Our DFT code, r²SCAN DFPT Γ-point phonons, permittivity and Born charges with their ground state (20 atoms, 48 k-points, 280-point k-mesh for the density and further k-points of its own for the field's response): 88 s on 16 vCPUs (AMD EPYC).", "pydefect, finite-size charge corrections, 195 runs: 2 to 4 s each on 4 vCPUs (AMD EPYC), summing to 8.8 min.", "Its runs, timed or not, include those on the perfect crystal, and any on an element, but not those behind its hull of competing phases."]}}